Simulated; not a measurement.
{"formula": "Sc2Si2O7", "space_group": "C2/m", "property": "point defect", "of": {"defect": "interstitial Sc"}, "method": {"name": "HSE06 supercell at one k-point, with the atoms held where r²SCAN left them after a search in PBEsol, and corrected for its size", "program": "VASP 6.6.1, with our DFT code for the band gap and the permittivities, and pydefect 0.10.1 for the correction", "known_error": "This sort of defect wasn't checked systematically, but donors' levels deeper than 0.1 eV were 0.3 eV from measured ones on average, and anion vacancies' 0.5 eV."}, "notes": ["Charges from +3 to +1 were calculated, in a supercell of 88 atoms whose images lie 10.2 Å apart. There, at one mean-value k-point, away from Γ, VASP relaxed nine defect structures with PBEsol, and then, with r²SCAN, the best at each charge that the defect held. A relaxation stops, often at its first step in the second functional, once it is predicted to gain under 4 meV more in the first or 8 meV in the second, and that gain is counted. One that runs out of steps may have up to 50 meV left. The size correction (after Kumagai and Oba) uses a static permittivity of 8.6 to 11.3 by axis.", "Where Sc has a partly filled d or f shell, its levels are less sure, since its structures and spins are r²SCAN's, and a hybrid too can misplace such a shell.", "Each charge's spin was chosen in PBEsol, at a k-point that splits degenerate levels, so a higher one may be the true one. Only its likeliest places were calculated, so a lower one may have been missed. Only the nearest neighbours are listed, so longer bonds may be left out.", "The remaining notes are on the crystal's structure and ground state.", "The gap in r²SCAN is typically 20 to 30% too narrow, by our tests."], "caution": "Some of these results are doubtful; see the notes after them.", "values": {"host_band_gap_eV": 6.39, "stable_charges": [3, 2, 1, 0], "further_charges_may_be_stable": true, "transition_levels": [{"charges": "+3/+2", "above_valence_band_eV": 3.62, "below_conduction_band_eV": 2.77}, {"charges": "+2/+1", "above_valence_band_eV": 4.83, "below_conduction_band_eV": 1.56}, {"charges": "+1/0", "above_valence_band_eV": null, "below_conduction_band_eV": null}]}, "structure": {"cell": {"a": 6.514, "b": 8.5, "c": 4.688, "beta": 102.81}, "sites": [["Sc", "4g", 0, 0.3097, 0], ["Si", "4i", 0.2239, 0, 0.408], ["O", "2c", 0, 0, 0.5], ["O", "4i", 0.3939, 0, 0.7204], ["O", "8j", 0.2359, 0.1575, 0.2131]], "relaxed_in": "r²SCAN", "starting_structure": "a measured one from the Crystallography Open Database"}, "ground_state": {"method": "r²SCAN", "program": "our DFT code", "energy_above_hull_meV_per_atom": 0, "magnetic_order": "none"}, "notes_on_the_results": {"notes": ["VASP then ran HSE06 on three of the defect's structures and on the perfect cell, with the atoms held. Those are the states that were stable in r²SCAN or might become so, and the hybrid hasn't tested any other charge. The valence-band top is the perfect cell's highest level, moved by r²SCAN's step from its k-point to the true top, and the gap of 6.4 eV is HSE06's by our DFT code.", "As the Fermi level rises through the gap, the defect's charge goes from +3 to +2, then +1, then 0. (+3/+2) lies 3.62 eV above the valence-band top and 2.77 eV below the conduction-band bottom. (+2/+1) lies 4.83 eV above the valence-band top and 1.56 eV below the conduction-band bottom. (+1/0) isn't settled: at a charge of 0, its electron might trap itself in so polar a crystal, and no distortion that would trap it was calculated. It isn't known whether the defect can turn negative.", "Counting from the valence-band top, the study from r²SCAN's energies, in the same gap, has (+3/+2) at 3.51 eV; (+2/+1) at 4.63 eV; (+1/0) not settled.", "At a charge of +3, it has 7 O at 2.05 to 2.28 Å, and one Sc atom has moved 0.8 Å away from it. At a charge of +2, with one unpaired electron and 60% of the atoms' spin on one Sc, it has 7 O at 2.14 to 2.33 Å. At a charge of +1, it has 7 O at 2.19 to 2.39 Å and 2 Sc at 2.64 Å.", "HSE06 often makes so wide a gap too narrow, by a few tenths of an eV or, in the widest, by over 2 eV, so levels may lie further from one edge or both than is given, and one just inside the true gap may be missed."]}, "run_times": {"this_property": ["Our DFT code, r²SCAN single point (11 atoms, 80 k-points): 6 s on 4 vCPUs (AMD EPYC).", "Our DFT code, HSE06 single point with band energies (11 atoms, 48 k-points, bands at 2 k-points): 16 s on 16 vCPUs (AMD EPYC).", "Our DFT code, r²SCAN single point with band energies (11 atoms, 144 k-points, bands at 4 k-points): 8 s on 4 vCPUs (AMD EPYC).", "Our DFT code, r²SCAN DFPT Γ-point phonons, permittivity and Born charges with their ground state (11 atoms, 80 k-points, further k-points of its own for the field's response): 67 s on 16 vCPUs (Intel Xeon).", "pydefect, finite-size charge corrections, 15 runs: 2 to 4 s each on 4 vCPUs (AMD EPYC), summing to 41 s.", "Its runs, timed or not, include those on the perfect crystal, and the semilocal search for the defect's structures."]}}